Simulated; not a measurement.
{"formula": "Ag3MnSe4", "space_group": "I-42m", "property": "band gap", "method": {"name": "HSE06, without phonons or spin–orbit coupling", "program": "dft", "known_error": "In our tests HSE06 and r²SCAN disagreed on which magnets are half-metals, as on Co₂MnSi and Co₂FeSi, and we have no test of one spin's gap against measurement."}, "notes": ["HSE06 exaggerates a metal's splitting of the spins, and can make a half-metal of one that really has no such gap, or no moments.", "The calculation keeps the crystal's symmetry, so it could miss a gap that needs orbitals or charges to order, or atoms to pair.", "The remaining notes are on the crystal's structure and ground state.", "Without a U, r²SCAN+rVV10 can turn an insulating sulfide or selenide with moments into a metal, as r²SCAN did GaV₄S₈ in our tests, though most such metals had no gap in HSE06 either.", "r²SCAN+rVV10 can give a metal moments that are too large, or that the real one lacks, and can choose the wrong order."], "values": {"band_gap_eV": 0.0, "gap_of_one_spin_eV": 3.1}, "structure": {"cell": {"a": 5.905, "c": 11.324}, "sites": [["Ag", "2a", 0, 0, 0], ["Ag", "4d", 0, 0.5, 0.25], ["Mn", "2b", 0, 0, 0.5], ["Se", "8i", 0.2314, 0.2314, 0.384]], "relaxed_in": "r²SCAN+rVV10", "starting_structure": "a calculated one from the Alexandria database"}, "ground_state": {"method": "r²SCAN+rVV10", "program": "dft", "energy_above_hull_meV_per_atom": 158, "band_gap_eV": 0.0, "magnetic_order": "ferromagnetic"}, "notes_on_the_results": {"notes": ["It is a half-metal in HSE06: the minority spin has a gap of 3.10 eV, with the Fermi level about 0.3 eV above the gap's lower edge.", "In r²SCAN+rVV10 it isn't a half-metal."]}, "run_times": {"this_property": ["HSE06 single point with band energies, 2 runs (8 atoms, 75 k-points, bands at 11 k-points, spin-polarised): 77 to 95 s each on 16 vCPUs (AMD EPYC).", "PBEsol+U single point, 2 runs (8 atoms, 16 k-points, spin-polarised): 7 to 8 s each on 4 vCPUs (AMD EPYC).", "PBEsol+U search for the lowest filling of the orbitals (8 atoms, 16 k-points, spin-polarised, light settings): 9 s on 4 vCPUs (AMD EPYC).", "Together these used 47 vCPU-minutes."]}}